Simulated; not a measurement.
{"formula": "Sr2BiVO6", "space_group": "Cmc2_1", "property": "Seebeck coefficient against doping and temperature", "of": {"carriers": "electrons"}, "method": {"name": "Boltzmann equation at a constant relaxation time, on HSE06's bands with spin–orbit coupling, as our own script fitted them to its levels and r²SCAN's", "program": "The DFT code and BoltzTraP2 26.3.1", "known_error": "In our only tests with gaps over 1 eV in r²SCAN, on three oxides and TiCoSb, whose gaps reach 2.2 eV, it fell short of all 14 measured coefficients, typically by a third."}, "notes": ["BoltzTraP2 interpolated the bands from 203 k-points that symmetry leaves distinct, and misses further points near the edges by about 1 meV.", "Each mass is that of one parabolic band with as many electrons and the same conductivity or Seebeck coefficient.", "The values without an axis are for grains of all orientations side by side.", "While one sign of carrier conducts, the coefficient depends on how the relaxation time changes with energy, and not on its length. The second set of values has scattering in proportion to the density of states, which in doped crystals missed measurements by more, nearly always falling short, and sometimes had the wrong sign.", "The highest power factor is sought among the dopings of 10¹⁷ to 10²¹ per cm³ that give the coefficient the carriers' own sign, and leave the Fermi level within 0.5 eV of the gap.", "Doping only moves the Fermi level in the static crystal's bands, which is crude at 10²¹ per cm³. Phonon drag and polarons are left out, and whether the crystal can be so doped or so heated isn't calculated.", "The remaining notes are on the crystal's structure and ground state.", "With spin–orbit coupling a gap in r²SCAN is usually too narrow, so it needn't be nearer the real one than the gap without."], "values": {"net_doping_per_cm3": [1e+18, 1e+19, 1e+20, 1e+21], "seebeck_coefficient_microvolt_per_K": {"300 K": [-601, -403, -208, -39], "600 K": [-658, -460, -262, -63], "900 K": [-686, -487, -288, -85]}, "seebeck_coefficient_with_scattering_by_density_of_states_microvolt_per_K": {"300 K": [-557, -361, -183, -40], "600 K": [-642, -444, -249, -55], "900 K": [-674, -475, -277, -72]}, "seebeck_coefficient_by_axis_microvolt_per_K": {"a": {"300 K": [-585, -387, -191, -31], "600 K": [-642, -444, -246, -55], "900 K": [-676, -477, -279, -85]}, "b": {"300 K": [-589, -391, -196, -30], "600 K": [-645, -447, -248, -47], "900 K": [-673, -475, -276, -74]}, "c": {"300 K": [-607, -409, -213, -41], "600 K": [-663, -465, -266, -65], "900 K": [-689, -490, -291, -86]}}, "conductivity_over_relaxation_time_1e18_per_ohm_m_s": {"300 K": [0.023, 0.23, 2.3, 18], "600 K": [0.02, 0.2, 2.0, 16], "900 K": [0.017, 0.17, 1.7, 13]}, "conductivity_over_relaxation_time_by_axis_1e18_per_ohm_m_s": {"a": {"300 K": [0.013, 0.13, 1.3, 7.5], "600 K": [0.01, 0.1, 0.98, 6.6], "900 K": [0.008, 0.08, 0.78, 5.5]}, "b": {"300 K": [0.0061, 0.061, 0.58, 3.8], "600 K": [0.0049, 0.048, 0.47, 3.2], "900 K": [0.0038, 0.038, 0.37, 2.6]}, "c": {"300 K": [0.05, 0.5, 5.0, 42], "600 K": [0.046, 0.46, 4.5, 38], "900 K": [0.039, 0.39, 3.9, 30]}}, "fermi_level_above_the_conduction_band_bottom_eV": {"300 K": [-0.11, -0.05, 0.01, 0.16], "600 K": [-0.28, -0.16, -0.04, 0.15], "900 K": [-0.47, -0.29, -0.11, 0.13]}, "conductivity_mass_in_electron_masses": {"300 K": [1.2, 1.2, 1.2, 1.6], "600 K": [1.4, 1.4, 1.4, 1.8], "900 K": [1.7, 1.7, 1.7, 2.2]}, "seebeck_mass_in_electron_masses": {"300 K": [2.3, 2.3, 2.2, 1.3], "600 K": [1.8, 1.8, 1.7, 1.1], "900 K": [1.5, 1.5, 1.4, 0.99]}, "highest_power_factor_over_relaxation_time_1e10_W_per_m_K2_s": {"300 K": 10, "600 K": 16, "900 K": 18}, "doping_at_that_power_factor_per_cm3": {"300 K": 2e+20, "600 K": 3e+20, "900 K": 3e+20}, "seebeck_coefficient_at_that_power_factor_microvolt_per_K": {"300 K": -172, "600 K": -182, "900 K": -191}, "gap_of_these_bands_eV": 3.9}, "structure": {"cell": {"a": 9.411, "b": 12.299, "c": 5.716}, "sites": [["Sr", "8b", 0.1968, 0.1094, 0], ["Bi", "4a", 0, 0.4164, 0.0179], ["V", "4a", 0, 0.1846, 0.4513], ["O", "4a", 0, 0.0552, 0.336], ["O", "4a", 0, 0.1874, 0.7507], ["O", "8b", 0.1431, 0.4951, 0.7572], ["O", "8b", 0.1475, 0.2456, 0.3352]], "relaxed_in": "r²SCAN", "starting_structure": "a calculated one from the Open Quantum Materials Database"}, "ground_state": {"method": "r²SCAN", "program": "dft", "energy_above_hull_meV_per_atom": 0, "magnetic_order": "none"}, "notes_on_the_results": {"notes": ["The bands are r²SCAN's, corrected by a fit to HSE06's own levels at 38 k-points. Near the edges the fit misses a point that is left out of it by about 7 meV, on average.", "The bands have a gap of 3.90 eV, against a gap of 3.18 eV in r²SCAN with spin–orbit coupling.", "Within 0.3 eV of their bottom, the conduction bands have minima at a point near k = (0.67, 0, 0) (2 valleys). Here k is in the reciprocal axes of the conventional cell. Valleys with a barrier of under 15 meV between them count as one.", "The remaining notes are on the crystal's structure and ground state.", "Without spin–orbit coupling, a wide gap in r²SCAN of an oxide of Bi is typically within about 10% of the measured edge of absorption."]}, "run_times": {"this_property": ["r²SCAN+SOC single point with band energies, 6 runs (20 atoms, 32 k-points): from 27 s (bands at 8 k-points) to 70 s (bands at 55 k-points) on 16 vCPUs (AMD EPYC), summing to 5.3 min.", "Gaussian-process model of a hybrid's correction to the bands, 3 runs: 2 to 3 s each on 4 vCPUs (AMD EPYC), summing to 7 s.", "HSE06+SOC single point with band energies, 5 runs (20 atoms, 3×3×3 k-mesh, bands at 6 k-points, light settings): 1.8 to 2.7 min each on 32 vCPUs (AMD EPYC), summing to 11 min.", "BoltzTraP2, band interpolation and Boltzmann transport (20 atoms, 20 bands, 203 irreducible k-points): 6 s on 4 vCPUs (AMD EPYC).", "BoltzTraP2, band interpolation and search for valleys (20 atoms, 20 bands, 203 irreducible k-points): 2 s on 4 vCPUs (AMD EPYC).", "Together these used 7.2 vCPU-hours."]}}